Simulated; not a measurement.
{"material": "amorphous SiO₂/largely crystalline HfO₂ with an oxide layer of 75% Sr and 25% Li", "family": "dipole layers between amorphous silica and largely crystalline hafnia", "design": {"dopant": "Sr", "codopant": "Li", "share": 25}, "added_cations_1e14_per_cm2": {"Li": 1.81, "Sr": 5.44}, "method": "Learned potentials made this structure. NEP89 quenched the two films, and PET-MAD relaxed them, and then, with every mass set to 25 u, melted the middle of the stack at 5000 K, held it at 3200 K for 4.5 ps, cooled it to 1400 K in 9 ps and then to 100 K, and relaxed it. r²SCAN at 500 eV (PAW, Γ point, dipole correction) then relaxed it for up to 12 steps, towards 0.12 eV/Å. Atoms tagged 0 stayed where the potentials put them, and those tagged 2 moved as one body. The undoped stacks' and crystalline oxides' values were calculated beforehand in the DFT code, with the same PAW files. A threshold shift is the vacuum step of a blank, which is the same stack with a layer of HfO₂, less this stack's.", "check_against_measurements": "This method missed its check: for six elements, differences between mean shifts were 0.32 V off, where 0.25 was allowed and predicting no change gives 0.44. That supports a large change's direction, and not its size. The other quantities are unchecked. No measured shift was compared for Li. Measured with Sr alone, in other stacks: the most negative of five caps of unknown dose (Kirsch et al., Applied Physics Letters, 2008), whose shifts were 0.25 to 0.6 V in size (Sivasubramani et al., VLSI Symposium 2007).", "limits": "There is no silicon channel, gate metal or fixed charge, and the layer was put at the interface by hand. The potentials have no explicit long-range electrostatics. PET-MAD's energies favour large dipoles more than r²SCAN's do, so it probably exaggerates differences between layers. The slab's free faces can set its gap. The melt's height is fixed by an assumed volume for each oxide, which the added thickness mostly repeats.", "note": "This is one small glass. Its step scatters from glass to glass by 0.6 to 1.2 V, depending on the layer, so only the mean of many is a prediction. A state's shares are as the DFT code divides it among the atoms, and another division would give other shares.", "zero_of_the_shifts": "The blank only adds HfO₂ to HfO₂, which should shift nothing, yet its vacuum step lies 0.26 ± 0.05 V from that of the stack with no layer, for an unknown cause. So the zero of these shifts is unsure by about that much, and those from the blank were mostly more negative than the measured ones.", "threshold_shift_of_all_cells_V": {"mean": -1.219, "standard_error": 0.075, "cells": 128, "mean_from_the_stack_with_no_layer": -0.954}, "r2SCAN": {"vacuum_step_hafnia_less_silica_eV": 0.91, "slab_gap_eV": 3.406, "highest_filled_state_shares": {"O": 0.94, "Si": 0.0, "Hf": 0.06, "Sr": 0.0, "Li": 0.0}, "lowest_empty_state_shares": {"O": 0.69, "Si": 0.25, "Hf": 0.01, "Sr": 0.05, "Li": 0.0}, "threshold_shift_V": -1.364, "largest_force_left_eV_per_angstrom": 0.112, "dopants": {"Li": {"effective_coordination_number": 3.02, "oxygen_bond_angstrom": 1.955, "share_of_its_oxygens_on_Si": 0.0, "share_of_its_oxygens_on_Hf": 1.0}, "Sr": {"effective_coordination_number": 5.77, "oxygen_bond_angstrom": 2.598, "share_of_its_oxygens_on_Si": 0.72, "share_of_its_oxygens_on_Hf": 0.41}}, "Si_O_Si_bridges": 41, "oxygens_on_one_Si": 14, "O_O_bonds": 0}, "structure_from_the_learned_potentials": {"cell_angstrom": [10.5, 10.5, 29.0], "elements": "O O Si Si Si O O O Si O O Si O O Si O Si O Si Si O O O O O Si O Si O O O O Si O Si Si O O Si O O O O Si O O O O O O Si O O Si O O O O O O Si O Si O Si Si O O O Si Si O O O O O O O Hf O O Hf O Hf O Hf Hf O Hf O Hf Hf O O Hf O O O Hf O O O O O O Hf O O Hf O O Hf O O Hf O Hf O Hf O Hf Hf Hf O Hf O Hf O O O Hf O O O O O O O O O Hf O O Hf Sr Sr O O Sr Li O Sr O O Sr O Li O Sr", "tags": "111000111001100110111010000111100000001000100111101011110011111010111000221111211121221112211211222122211221112111112111122122111212121122111112111111111111111", "positions_angstrom": [[5.971, 0.208, 11.071], [0.602, 1.837, 12.636], [1.07, 6.725, 11.114], [5.177, 0.056, 6.925], [10.236, 8.836, 7.31], [8.065, 0.122, 8.624], [9.564, 0.965, 10.572], [1.538, 10.382, 10.374], [9.196, 3.828, 16.235], [1.141, 4.42, 7.704], [4.697, 5.555, 5.744], [2.26, 6.122, 13.781], [5.027, 1.288, 13.25], [2.021, 5.082, 5.339], [1.091, 3.98, 6.138], [1.631, 8.166, 11.502], [5.812, 10.453, 12.748], [6.965, 6.523, 6.887], [9.165, 10.133, 9.727], [4.851, 4.624, 9.588], [1.194, 6.332, 9.561], [5.476, 10.496, 8.488], [8.224, 6.879, 9.297], [4.266, 1.364, 6.525], [8.49, 2.088, 6.895], [3.159, 6.142, 5.87], [2.283, 10.496, 5.554], [4.79, 0.009, 9.972], [1.826, 5.754, 12.177], [1.319, 2.459, 10.204], [5.534, 5.88, 10.39], [9.384, 10.019, 6.514], [2.674, 8.983, 6.068], [4.204, 9.258, 6.645], [2.622, 1.268, 6.538], [8.585, 3.684, 6.551], [8.774, 4.814, 7.731], [2.877, 6.382, 7.457], [2.142, 1.181, 9.658], [6.706, 0.15, 6.318], [2.934, 7.616, 5.186], [1.292, 8.655, 6.899], [2.498, 10.236, 12.791], [8.154, 0.487, 7.046], [1.854, 2.555, 5.959], [8.671, 9.056, 10.849], [3.222, 4.749, 9.41], [6.654, 2.178, 17.445], [5.123, 3.332, 10.454], [9.471, 7.399, 7.118], [6.301, 5.807, 11.827], [7.084, 4.106, 5.96], [7.454, 6.989, 11.82], [10.495, 2.256, 11.237], [8.221, 3.712, 14.983], [4.934, 9.076, 12.991], [10.009, 3.853, 5.705], [5.543, 4.683, 8.108], [3.867, 9.254, 10.461], [9.954, 6.786, 11.393], [8.571, 7.425, 10.767], [2.682, 4.63, 14.26], [2.511, 9.514, 11.385], [2.164, 1.002, 8.097], [4.956, 7.631, 13.793], [2.068, 5.464, 8.52], [9.52, 3.499, 11.245], [3.704, 1.253, 10.127], [9.503, 2.418, 17.043], [8.352, 6.4, 7.75], [6.032, 5.204, 6.634], [10.206, 9.215, 8.891], [9.388, 3.336, 22.17], [1.882, 10.197, 21.551], [2.263, 1.926, 19.953], [9.764, 2.226, 19.998], [7.303, 10.229, 13.298], [4.97, 3.85, 19.072], [3.324, 8.597, 21.999], [10.086, 5.331, 19.866], [4.049, 0.787, 17.458], [7.534, 9.294, 15.207], [9.966, 8.68, 23.814], [5.791, 3.692, 20.877], [1.912, 1.602, 23.476], [3.093, 1.56, 21.813], [8.985, 9.222, 18.81], [4.948, 5.721, 21.007], [8.197, 2.533, 18.731], [4.142, 3.379, 21.965], [8.699, 1.418, 21.965], [0.075, 0.682, 16.387], [8.43, 4.545, 17.505], [6.823, 4.753, 22.71], [6.012, 0.029, 20.882], [4.81, 1.526, 20.105], [9.779, 7.03, 21.928], [7.225, 7.744, 23.741], [5.95, 6.617, 22.789], [1.417, 6.729, 17.508], [9.893, 10.172, 21.674], [1.517, 3.552, 21.676], [1.993, 8.648, 23.629], [6.862, 2.081, 21.504], [3.357, 7.319, 14.13], [0.639, 6.923, 23.389], [1.736, 6.812, 21.691], [9.174, 7.36, 17.779], [5.292, 7.46, 19.744], [2.341, 5.053, 19.95], [1.905, 5.028, 23.699], [3.69, 2.429, 18.5], [0.101, 4.49, 15.784], [1.651, 1.744, 15.52], [2.043, 3.62, 15.985], [10.272, 0.15, 18.224], [8.732, 5.24, 21.93], [6.294, 6.413, 18.377], [0.878, 3.542, 19.759], [5.443, 9.41, 19.153], [1.384, 6.878, 19.491], [3.036, 5.173, 21.99], [0.524, 3.385, 23.37], [0.891, 6.678, 14.412], [8.395, 8.54, 22.336], [9.908, 1.42, 23.658], [6.034, 0.27, 17.683], [7.669, 4.153, 19.947], [5.902, 0.078, 15.682], [7.392, 10.334, 22.334], [0.179, 7.542, 16.12], [9.929, 5.211, 23.71], [7.532, 0.685, 19.338], [5.409, 8.388, 21.552], [7.431, 6.591, 21.034], [3.29, 7.818, 19.973], [3.954, 6.764, 23.051], [4.32, 0.021, 22.237], [7.829, 8.829, 20.316], [9.137, 0.25, 15.168], [8.194, 5.982, 18.896], [7.653, 9.484, 17.229], [0.975, 9.364, 15.844], [0.7, 10.27, 23.264], [3.174, 2.678, 12.291], [9.302, 5.0, 13.259], [5.987, 7.857, 14.981], [9.042, 7.966, 14.952], [3.389, 10.297, 15.162], [0.776, 10.314, 20.053], [5.225, 6.308, 12.913], [7.281, 2.55, 10.928], [3.956, 3.511, 16.558], [0.232, 8.465, 19.594], [10.344, 10.019, 13.194], [7.018, 4.474, 12.301], [5.178, 4.894, 17.622], [1.715, 3.282, 17.938], [6.101, 2.57, 15.153]]}, "structure_after_r2SCAN": {"cell_angstrom": [10.5, 10.5, 29.0], "elements": "O O Si Si Si O O O Si O O Si O O Si O Si O Si Si O O O O O Si O Si O O O O Si O Si Si O O Si O O O O Si O O O O O O Si O O Si O O O O O O Si O Si O Si Si O O O Si Si O O O O O O O Hf O O Hf O Hf O Hf Hf O Hf O Hf Hf O O Hf O O O Hf O O O O O O Hf O O Hf O O Hf O O Hf O Hf O Hf O Hf Hf Hf O Hf O Hf O O O Hf O O O O O O O O O Hf O O Hf Sr Sr O O Sr Li O Sr O O Sr O Li O Sr", "tags": "111000111001100110111010000111100000001000100111101011110011111010111000221111211121221112211211222122211221112111112111122122111212121122111112111111111111111", "positions_angstrom": [[5.947, 0.033, 11.08], [0.501, 1.664, 12.664], [1.058, 6.696, 11.137], [5.177, 0.056, 6.925], [10.236, 8.836, 7.31], [8.065, 0.122, 8.624], [9.516, 0.921, 10.587], [1.518, 10.344, 10.341], [9.16, 3.642, 16.233], [1.141, 4.42, 7.704], [4.697, 5.555, 5.744], [2.225, 5.992, 13.797], [5.143, 1.193, 13.229], [2.021, 5.082, 5.339], [1.091, 3.98, 6.138], [1.572, 8.162, 11.539], [5.821, 10.294, 12.762], [6.965, 6.523, 6.887], [9.14, 10.103, 9.731], [4.851, 4.524, 9.568], [1.217, 6.34, 9.573], [5.476, 10.496, 8.488], [8.208, 6.857, 9.293], [4.266, 1.364, 6.525], [8.49, 2.088, 6.895], [3.159, 6.142, 5.87], [2.283, 10.496, 5.554], [4.77, -0.049, 9.97], [1.84, 5.732, 12.173], [1.272, 2.404, 10.27], [5.491, 5.783, 10.397], [9.384, 10.019, 6.514], [2.674, 8.983, 6.068], [4.204, 9.258, 6.645], [2.622, 1.268, 6.538], [8.585, 3.684, 6.551], [8.774, 4.814, 7.731], [2.877, 6.382, 7.457], [2.129, 1.169, 9.673], [6.706, 0.15, 6.318], [2.934, 7.616, 5.186], [1.292, 8.655, 6.899], [2.547, 10.241, 12.732], [8.154, 0.487, 7.046], [1.854, 2.555, 5.959], [8.655, 9.006, 10.837], [3.22, 4.686, 9.365], [6.623, 1.999, 17.483], [5.231, 3.193, 10.31], [9.471, 7.399, 7.118], [6.242, 5.747, 11.831], [7.084, 4.106, 5.96], [7.418, 6.917, 11.803], [10.425, 2.19, 11.284], [8.168, 3.547, 14.991], [4.865, 8.98, 13.049], [10.009, 3.853, 5.705], [5.543, 4.683, 8.108], [3.825, 9.179, 10.396], [9.935, 6.744, 11.393], [8.546, 7.376, 10.774], [2.631, 4.492, 14.26], [2.494, 9.476, 11.342], [2.164, 1.002, 8.097], [4.895, 7.52, 13.82], [2.068, 5.464, 8.52], [9.465, 3.441, 11.358], [3.682, 1.19, 10.174], [9.459, 2.218, 17.016], [8.352, 6.4, 7.75], [6.032, 5.204, 6.634], [10.206, 9.215, 8.891], [9.393, 3.135, 22.157], [1.887, 9.996, 21.538], [2.255, 1.736, 19.942], [9.757, 2.029, 19.979], [7.31, 9.993, 13.272], [4.96, 3.656, 19.082], [3.33, 8.396, 21.987], [10.099, 5.149, 19.844], [4.051, 0.602, 17.439], [7.536, 9.098, 15.21], [9.972, 8.48, 23.802], [5.801, 3.533, 20.878], [1.918, 1.401, 23.463], [3.099, 1.36, 21.8], [8.997, 9.065, 18.796], [4.946, 5.53, 20.992], [8.189, 2.346, 18.747], [4.147, 3.178, 21.953], [8.704, 1.217, 21.952], [0.088, 0.533, 16.348], [8.432, 4.367, 17.513], [6.828, 4.552, 22.698], [5.998, -0.162, 20.882], [4.785, 1.298, 20.078], [9.784, 6.83, 21.916], [7.23, 7.543, 23.728], [5.955, 6.416, 22.776], [1.445, 6.559, 17.476], [9.898, 9.971, 21.662], [1.522, 3.352, 21.664], [1.999, 8.448, 23.617], [6.884, 1.874, 21.395], [3.308, 7.194, 14.2], [0.644, 6.722, 23.377], [1.741, 6.612, 21.678], [9.194, 7.19, 17.744], [5.318, 7.273, 19.745], [2.341, 4.852, 19.915], [1.91, 4.827, 23.686], [3.685, 2.235, 18.508], [0.065, 4.302, 15.775], [1.691, 1.594, 15.452], [2.023, 3.47, 16.007], [10.326, -0.041, 18.159], [8.738, 5.04, 21.918], [6.312, 6.218, 18.374], [0.878, 3.36, 19.761], [5.46, 9.223, 19.143], [1.404, 6.694, 19.486], [3.041, 4.972, 21.978], [0.53, 3.184, 23.358], [0.842, 6.519, 14.417], [8.4, 8.339, 22.323], [9.914, 1.219, 23.645], [6.049, 0.076, 17.68], [7.681, 4.001, 19.95], [5.906, -0.103, 15.67], [7.397, 10.133, 22.321], [0.172, 7.39, 16.142], [9.934, 5.01, 23.698], [7.586, 0.446, 19.29], [5.414, 8.188, 21.54], [7.41, 6.412, 21.068], [3.303, 7.623, 19.952], [3.96, 6.563, 23.038], [4.326, -0.18, 22.225], [7.848, 8.576, 20.266], [9.134, 0.045, 15.163], [8.215, 5.816, 18.887], [7.646, 9.272, 17.215], [0.967, 9.201, 15.788], [0.706, 10.069, 23.251], [2.927, 2.259, 12.606], [9.179, 5.057, 13.383], [5.957, 7.686, 14.987], [9.016, 7.739, 14.922], [3.383, 10.043, 15.276], [0.811, 10.129, 20.026], [5.126, 6.267, 12.858], [7.183, 2.414, 11.27], [3.942, 3.359, 16.554], [0.249, 8.279, 19.56], [10.291, 9.821, 13.175], [6.936, 4.444, 12.401], [5.184, 4.726, 17.649], [1.682, 3.064, 17.922], [6.01, 2.46, 15.229]]}, "run_times": ["melt and quench of 2 cells with the learned potential PET-MAD, 64 runs (159 atoms): 2,457 to 6,247 s each on 4 vCPUs (AMD EPYC, Intel Xeon).", "r²SCAN relaxation, 128 runs (159 atoms): 148 to 805 s each on 16 vCPUs (AMD EPYC, Intel Xeon).", "HSE06 single point, 4 runs (159 atoms): 485 to 818 s each on 16 vCPUs (AMD EPYC, Intel Xeon)."]}